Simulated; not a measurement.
{"formula": "Ca2Pd4AlSn3", "space_group": "P-4m2", "property": "plasma frequency and Fermi velocity", "method": {"name": "r²SCAN", "program": "The DFT code and BoltzTraP2 26.3.1", "known_error": "In our tests on 28 metals, its plasma frequencies missed the measured ones by 13% in the median and were mostly too high, most of all in the magnets Fe and FeSn, at 1.7 and 2.6 times the measured."}, "notes": ["BoltzTraP2 interpolated the bands from 1560 irreducible k-points. The sums over the Fermi surface are at 300 K, without spin–orbit coupling. The plasma frequency is Drude's, unscreened. All electrons are taken to have one mean free path λ, which isn't calculated. Correlations that make electrons heavier are left out."], "structure": {"cell": {"a": 4.406, "c": 11.025}, "sites": [["Ca", "2g", 0, 0.5, 0.252], ["Pd", "1a", 0, 0, 0], ["Pd", "1b", 0.5, 0.5, 0], ["Pd", "2g", 0, 0.5, 0.6292], ["Al", "1c", 0.5, 0.5, 0.5], ["Sn", "1d", 0, 0, 0.5], ["Sn", "2g", 0, 0.5, 0.867]], "relaxed_in": "r²SCAN", "starting_structure": "a calculated one from the Alexandria database"}, "values": {"plasma_frequency_eV": 5.14, "rms_fermi_velocity_1e5_m_per_s": 6.62, "resistivity_times_mean_free_path_1e-16_ohm_m2": 12.7, "lowest_plasma_frequency_eV": 4.18, "highest_plasma_frequency_eV": 5.56, "resistivity_times_mean_free_path_along_best_axis_1e-16_ohm_m2": 10.6, "resistivity_times_mean_free_path_along_worst_axis_1e-16_ohm_m2": 21.1}, "ground_state": {"method": "r²SCAN", "program": "dft", "energy_above_hull_meV_per_atom": 72, "magnetic_order": "none"}, "notes_on_the_results": {"notes": ["The plasma frequency is 5.56 eV in the ab plane and 4.18 along c, with a root mean square of 5.14. On their own k-mesh, these sums have 0.49 states per eV and atom at the Fermi level.", "The resistivity times λ is 10.6 × 10⁻¹⁶ Ω m² in the ab plane and 21.1 along c, with a harmonic mean of 12.7."]}, "run_times": {"this_property": ["r²SCAN single point with band energies (10 atoms, 200 k-points, bands at 50 k-points): 41 s on 4 vCPUs (Intel Xeon).", "r²SCAN single point with band energies, 9 runs (10 atoms, 200 k-points): from 23 s (bands at 105 k-points) to 63 s (bands at 320 k-points) on 16 vCPUs, summing to 6.0 min.", "BoltzTraP2, band interpolation and Boltzmann transport, 5 runs (10 atoms): from 4 s (8 bands, 50 irreducible k-points) to 21 s (10 bands, 1,560 irreducible k-points) on 4 vCPUs (AMD EPYC), summing to 43 s.", "Together these used 1.7 vCPU-hours."]}}